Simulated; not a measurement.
{"formula": "Sr(N3)2", "space_group": "Fddd", "property": "the electronic and static permittivities, Born charges and optical vibrations at Γ", "method": {"name": "the dielectric response, starting from the crystal as relaxed in r²SCAN+rVV10", "program": "our DFT code", "run_in": "r²SCAN+rVV10", "as_run": ["Our DFT code calculated the response to a field by perturbation theory in r²SCAN, and the vibrations at Γ from displacements in r²SCAN+rVV10, for the relaxed crystal."], "by_quantity": ["birefringence: r²SCAN, of the electrons alone, at long wavelengths; in size", "electronic permittivity: r²SCAN", "refractive index: r²SCAN, of the electrons alone, at long wavelengths"], "in_general": "Perturbation theory gives the electronic permittivity and, except in most magnets, the Born charges. Where it can't take the ground state's functional, another stands in. Harmonic vibrations give the ions' part. Against measurements, r²SCAN's electronic permittivity was typically 5% off (HSE06's 2%), at worst 31% high or 66% low, and the top frequency 3%. Across 120 crystals, r²SCAN's static permittivity was typically 4% off below 20, and 21% above. Our DFT code gives the electrons' response and force constants. A repeat uses VASP. Our own scripts take slopes where runs give only forces or Berry phases, impose symmetry and sum rules, find the modes, and apply Gonze and Lee's formulas."}, "notes": ["Our DFT code calculated the response to a field by perturbation theory in r²SCAN, and the vibrations at Γ from displacements in r²SCAN+rVV10, for the relaxed crystal."], "structure": {"origin_choice": 2, "cell": {"a": 6.08, "b": 11.55, "c": 11.612}, "sites": [["Sr", "8a", 0.125, 0.125, 0.125], ["N", "16g", 0.125, 0.125, 0.5001], ["N", "32h", 0.0192, 0.3078, 0.9984]], "relaxed_in": "r²SCAN+rVV10", "starting_structure": "a measured one from the Crystallography Open Database"}, "values": {"electronic_permittivity": "2.89 (in r²SCAN)", "static_permittivity": 6.0, "refractive_index": "1.699 (in r²SCAN)", "birefringence": "0.365 (in r²SCAN)", "lowest_optical_vibration_at_Γ_in_cm⁻¹": 42, "highest_vibration_at_Γ_without_the_longitudinal_shift_in_cm⁻¹": 2183, "highest_vibration_at_Γ_with_the_longitudinal_shift_in_cm⁻¹": 2247}, "notes_on_the_results": {"notes": ["Electronic permittivity ε∞, with the ions held: 3.44 along a, 3.00 along b and 2.22 along c, with a mean of 2.89. Well below the gap and above the vibrations, the mean gives a refractive index of 1.699, and the birefringence is 0.365.", "Born charges in e, as means over directions: Sr +2.76 (principal values +2.25, +2.81 and +3.22), N1 +1.22 (principal values −0.04, +0.03 and +3.69), N2 −1.30 (principal values −2.74, −0.75 and −0.42).", "Static permittivity, with the ions free and the cell held: 7.65 along a, 5.93 along b and 4.45 along c, with a mean of 6.01. Of the 3.13 that the ions add to the mean, 1.25 comes from the vibration at 188 cm⁻¹ (kinetic energy 52% N and 48% Sr), 0.65 from that at 162 cm⁻¹ (70% N and 30% Sr) and 0.62 from that at 144 cm⁻¹ (58% N and 42% Sr). The polar vibrations' mean frequency, weighted by what each adds and taken over inverse squares, is 178 cm⁻¹. That leaves out those under 144 cm⁻¹, which together add only 0.07.", "Optical vibrations at Γ, without the longitudinal shift, run from 42 to 2183 cm⁻¹, and number 39. The lowest one's kinetic energy is 99% N, and the highest one's 100% N. With the field that a long polar wave brings, the highest frequency in any direction is 2247 cm⁻¹."]}, "run_times": {"this_calculation": ["Our DFT code, r²SCAN+rVV10 finite-difference Γ-point phonons with their ground state (14 atoms, 45 k-points): 27 s on 16 vCPUs (AMD EPYC).", "Our DFT code, r²SCAN DFPT permittivity and Born charges with their ground state (14 atoms, 45 k-points, 45-point k-mesh for the density and further k-points of its own for the field's response): 6 s on 16 vCPUs (AMD EPYC).", "Together these used 8.8 vCPU-minutes."]}}